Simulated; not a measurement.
{"material": "amorphous SiO₂/largely crystalline HfO₂ with an oxide layer of 50% Ce and 50% Ge", "family": "dipole layers between amorphous silica and largely crystalline hafnia", "design": {"dopant": "Ge", "codopant": "Ce", "share": 50}, "added_cations_1e14_per_cm2": {"Ce": 3.63, "Ge": 3.63}, "method": "Learned potentials made this structure. NEP89 quenched the two films, and PET-MAD relaxed them, and then, with every mass set to 25 u, melted the middle of the stack at 5000 K, held it at 3200 K for 4.5 ps, cooled it to 1400 K in 9 ps and then to 100 K, and relaxed it. r²SCAN at 500 eV (PAW, Γ point, dipole correction) then relaxed it for up to 12 steps, towards 0.12 eV/Å. Atoms tagged 0 stayed where the potentials put them, and those tagged 2 moved as one body. The undoped stacks' and crystalline oxides' values were calculated beforehand in the DFT code, with the same PAW files. A threshold shift is the vacuum step of a blank, which is the same stack with a layer of HfO₂, less this stack's.", "check_against_measurements": "This method missed its check: for six elements, differences between mean shifts were 0.32 V off, where 0.25 was allowed and predicting no change gives 0.44. That supports a large change's direction, and not its size. The other quantities are unchecked. No measured shift was compared for Ce. No measured shift was compared for Ge.", "limits": "There is no silicon channel, gate metal or fixed charge, and the layer was put at the interface by hand. The potentials have no explicit long-range electrostatics. PET-MAD's energies favour large dipoles more than r²SCAN's do, so it probably exaggerates differences between layers. The slab's free faces can set its gap. The melt's height is fixed by an assumed volume for each oxide, which the added thickness mostly repeats.", "note": "This is one small glass. Its step scatters from glass to glass by 0.6 to 1.2 V, depending on the layer, so only the mean of many is a prediction. A state's shares are as the DFT code divides it among the atoms, and another division would give other shares.", "zero_of_the_shifts": "The blank only adds HfO₂ to HfO₂, which should shift nothing, yet its vacuum step lies 0.26 ± 0.05 V from that of the stack with no layer, for an unknown cause. So the zero of these shifts is unsure by about that much, and those from the blank were mostly more negative than the measured ones.", "threshold_shift_of_all_cells_V": {"mean": -0.392, "standard_error": 0.061, "cells": 122, "mean_from_the_stack_with_no_layer": -0.126}, "r2SCAN": {"vacuum_step_hafnia_less_silica_eV": -1.652, "slab_gap_eV": 1.475, "highest_filled_state_shares": {"O": 0.95, "Si": 0.0, "Hf": 0.05, "Ge": 0.0, "Ce": 0.0}, "lowest_empty_state_shares": {"O": 0.04, "Si": 0.0, "Hf": 0.0, "Ge": 0.0, "Ce": 0.96}, "threshold_shift_V": 0.19, "largest_force_left_eV_per_angstrom": 0.083, "dopants": {"Ce": {"effective_coordination_number": 5.03, "oxygen_bond_angstrom": 2.242, "share_of_its_oxygens_on_Si": 0.27, "share_of_its_oxygens_on_Hf": 0.68}, "Ge": {"effective_coordination_number": 3.97, "oxygen_bond_angstrom": 1.747, "share_of_its_oxygens_on_Si": 0.38, "share_of_its_oxygens_on_Hf": 0.5}}, "Si_O_Si_bridges": 41, "oxygens_on_one_Si": 14, "O_O_bonds": 0}, "structure_from_the_learned_potentials": {"cell_angstrom": [10.5, 10.5, 29.0], "elements": "O Si O O O O O O O O O O O Si Si Si O O Si Si O O O O Si Si O Si Si O Si O Si O O O O Si O Si Si O O O Si O O O O O Si O O O O O O O Si O Si O Si O O Si Si Si Si O O O Hf O O Hf Hf O O O O O O O O O O O O Hf O O O Hf O Hf O O O O O O Hf O Hf O O Hf Hf Hf O O Hf O O O Hf Hf O O O O Hf O Hf Hf O Hf O Hf O Hf O O Hf Hf O O O Hf O O O Hf O O O Ge O O O O O O O Ge O O O Ge O Ce Ce Ge Ce O O Ce", "tags": "011001110001000011001101111100011001001110000010100101100001111000110011111211222221112122211112112122211122112122221122112121221122211222111212111111111111111111111111", "positions_angstrom": [[9.02, 7.674, 6.001], [0.855, 9.17, 11.101], [3.184, 7.416, 10.781], [6.569, 7.898, 8.611], [5.704, 0.952, 7.653], [4.77, 6.27, 12.486], [8.429, 7.855, 10.458], [2.822, 1.684, 9.632], [7.184, 9.766, 6.063], [5.627, 4.313, 5.435], [6.888, 3.154, 7.32], [1.211, 3.007, 11.206], [9.786, 10.264, 5.961], [10.114, 6.482, 6.339], [3.222, 9.884, 6.281], [6.782, 3.162, 5.692], [1.49, 8.74, 12.561], [0.205, 3.901, 15.155], [4.653, 4.762, 6.701], [9.652, 3.538, 5.976], [5.561, 5.589, 10.131], [0.628, 7.798, 10.268], [3.261, 10.345, 7.833], [5.837, 2.873, 9.69], [8.337, 7.737, 12.094], [1.929, 6.904, 9.876], [1.908, 9.932, 10.144], [8.978, 6.75, 15.926], [9.175, 4.836, 8.598], [6.327, 1.685, 5.201], [5.993, 0.391, 6.129], [7.126, 10.072, 10.11], [4.266, 7.698, 11.958], [0.166, 2.249, 5.834], [3.303, 5.57, 6.276], [10.478, 4.909, 12.483], [5.41, 5.811, 7.667], [2.508, 6.942, 6.693], [5.299, 8.773, 11.357], [5.318, 4.062, 10.695], [7.761, 8.804, 9.319], [2.224, 7.022, 8.286], [3.272, 8.268, 6.201], [9.987, 6.098, 7.931], [8.67, 9.215, 6.492], [1.891, 0.118, 5.66], [10.191, 10.155, 11.596], [4.352, 3.371, 7.537], [5.245, 6.429, 18.74], [10.084, 5.055, 5.529], [0.534, 0.724, 6.364], [9.725, 4.337, 10.02], [1.067, 7.062, 5.982], [3.061, 1.637, 12.422], [6.086, 3.947, 12.15], [8.748, 9.251, 8.113], [8.274, 3.358, 5.12], [9.363, 3.619, 7.559], [5.638, 2.512, 8.126], [3.756, 3.736, 10.943], [6.467, 9.879, 11.596], [7.544, 9.11, 12.578], [0.479, 4.434, 11.024], [4.597, 10.316, 5.561], [0.81, 0.624, 7.993], [6.348, 6.304, 8.867], [2.733, 2.484, 11.047], [2.242, 8.039, 13.857], [2.168, 0.381, 8.883], [7.698, 5.417, 8.862], [6.107, 0.752, 12.318], [1.568, 5.407, 10.333], [0.267, 7.392, 18.444], [6.413, 10.05, 15.385], [1.721, 1.177, 18.042], [1.964, 0.845, 23.447], [1.675, 0.942, 20.078], [0.668, 2.817, 20.095], [3.713, 7.244, 23.879], [3.713, 10.051, 23.82], [7.212, 10.053, 23.828], [7.215, 1.994, 23.878], [3.714, 4.802, 23.825], [7.16, 0.975, 20.078], [5.895, 4.05, 17.875], [3.62, 3.914, 20.013], [8.954, 4.848, 21.871], [10.433, 6.494, 16.702], [8.963, 7.57, 22.064], [8.963, 0.848, 23.45], [5.462, 10.096, 21.866], [10.473, 10.443, 16.423], [8.91, 8.34, 15.495], [5.39, 10.423, 19.726], [0.249, 9.868, 20.1], [1.964, 6.096, 23.452], [2.007, 6.523, 14.367], [0.03, 5.834, 19.609], [8.953, 10.097, 21.866], [3.074, 0.995, 15.451], [7.212, 4.804, 23.833], [5.463, 4.848, 21.871], [5.465, 0.847, 23.451], [5.513, 2.513, 15.506], [5.376, 4.779, 19.774], [2.368, 6.38, 18.852], [3.714, 1.992, 23.878], [0.214, 3.433, 22.352], [8.342, 9.899, 16.628], [1.569, 4.582, 19.481], [1.961, 4.844, 21.869], [1.668, 9.028, 14.987], [3.716, 8.682, 22.349], [1.964, 2.317, 22.06], [5.464, 7.569, 22.066], [1.961, 10.093, 21.864], [3.693, 7.774, 18.456], [7.246, 2.436, 18.616], [0.212, 10.052, 23.817], [0.215, 7.244, 23.878], [3.754, 8.333, 13.38], [3.982, 9.834, 17.493], [0.214, 8.681, 22.348], [6.603, 9.56, 17.914], [7.214, 3.438, 22.355], [8.677, 10.031, 19.77], [7.215, 7.246, 23.88], [3.714, 3.433, 22.351], [8.698, 0.885, 18.113], [1.933, 4.98, 15.657], [0.216, 1.993, 23.877], [8.962, 6.098, 23.455], [5.466, 2.32, 22.066], [8.951, 5.86, 14.602], [5.79, 5.773, 16.636], [5.465, 6.097, 23.456], [8.964, 2.321, 22.064], [0.213, 4.802, 23.823], [3.798, 5.003, 16.496], [1.94, 10.176, 16.656], [5.48, 1.532, 18.214], [1.964, 7.567, 22.062], [4.858, 7.663, 16.529], [7.213, 8.686, 22.352], [8.333, 3.257, 13.644], [6.122, 5.321, 14.739], [2.751, 3.443, 14.667], [2.363, 1.836, 14.028], [0.726, 1.261, 14.053], [9.203, 8.668, 18.268], [7.548, 6.353, 12.357], [7.675, 6.435, 16.828], [7.139, 8.913, 20.324], [1.525, 3.968, 17.51], [8.644, 3.317, 17.377], [6.208, 5.485, 13.038], [7.037, 3.676, 20.182], [3.63, 0.887, 20.092], [9.683, 7.866, 12.925], [9.578, 4.414, 13.894], [1.815, 8.588, 17.879], [10.106, 9.85, 13.772], [10.24, 2.281, 16.829], [5.427, 9.353, 16.596], [6.837, 1.758, 14.069], [8.561, 0.817, 15.126], [4.061, 8.735, 20.105], [4.067, 2.68, 16.931]]}, "structure_after_r2SCAN": {"cell_angstrom": [10.5, 10.5, 29.0], "elements": "O Si O O O O O O O O O O O Si Si Si O O Si Si O O O O Si Si O Si Si O Si O Si O O O O Si O Si Si O O O Si O O O O O Si O O O O O O O Si O Si O Si O O Si Si Si Si O O O Hf O O Hf Hf O O O O O O O O O O O O Hf O O O Hf O Hf O O O O O O Hf O Hf O O Hf Hf Hf O O Hf O O O Hf Hf O O O O Hf O Hf Hf O Hf O Hf O Hf O O Hf Hf O O O Hf O O O Hf O O O Ge O O O O O O O Ge O O O Ge O Ce Ce Ge Ce O O Ce", "tags": "011001110001000011001101111100011001001110000010100101100001111000110011111211222221112122211112112122211122112122221122112121221122211222111212111111111111111111111111", "positions_angstrom": [[9.02, 7.674, 6.001], [0.71, 9.238, 10.97], [3.04, 7.462, 10.799], [6.569, 7.898, 8.611], [5.704, 0.952, 7.653], [4.717, 6.491, 12.48], [8.39, 7.87, 10.421], [2.8, 1.71, 9.6], [7.184, 9.766, 6.063], [5.627, 4.313, 5.435], [6.888, 3.154, 7.32], [1.182, 3.065, 11.193], [9.786, 10.264, 5.961], [10.114, 6.482, 6.339], [3.222, 9.884, 6.281], [6.782, 3.162, 5.692], [1.308, 8.935, 12.467], [-0.022, 4.086, 15.181], [4.653, 4.762, 6.701], [9.652, 3.538, 5.976], [5.554, 5.644, 10.142], [0.529, 7.855, 10.161], [3.261, 10.345, 7.833], [5.825, 2.905, 9.69], [8.23, 7.776, 12.038], [1.836, 6.942, 9.85], [1.888, 9.955, 10.14], [8.756, 7.058, 15.789], [9.175, 4.836, 8.598], [6.327, 1.685, 5.201], [5.993, 0.391, 6.129], [7.067, 10.093, 10.023], [4.113, 7.863, 11.93], [0.166, 2.249, 5.834], [3.303, 5.57, 6.276], [10.411, 4.953, 12.499], [5.41, 5.811, 7.667], [2.508, 6.942, 6.693], [5.078, 8.948, 11.242], [5.25, 4.116, 10.63], [7.74, 8.82, 9.288], [2.224, 7.022, 8.286], [3.272, 8.268, 6.201], [9.987, 6.098, 7.931], [8.67, 9.215, 6.492], [1.891, 0.118, 5.66], [9.985, 10.205, 11.329], [4.352, 3.371, 7.537], [4.959, 6.818, 18.558], [10.084, 5.055, 5.529], [0.534, 0.724, 6.364], [9.664, 4.322, 10.036], [1.067, 7.062, 5.982], [3.137, 1.859, 12.377], [5.893, 4.021, 12.151], [8.748, 9.251, 8.113], [8.274, 3.358, 5.12], [9.363, 3.619, 7.559], [5.638, 2.512, 8.126], [3.669, 3.866, 10.758], [6.34, 9.93, 11.468], [7.337, 9.1, 12.48], [0.408, 4.472, 11.038], [4.597, 10.316, 5.561], [0.81, 0.624, 7.993], [6.348, 6.304, 8.867], [2.706, 2.584, 10.96], [2.039, 8.297, 13.78], [2.168, 0.381, 8.883], [7.698, 5.417, 8.862], [6.046, 0.86, 12.111], [1.457, 5.462, 10.33], [0.029, 7.792, 18.252], [6.174, 10.38, 15.167], [1.612, 1.642, 17.851], [1.675, 1.243, 23.247], [1.47, 1.417, 19.916], [0.406, 3.284, 19.805], [3.424, 7.642, 23.679], [3.424, 10.449, 23.62], [6.923, 10.451, 23.627], [6.926, 2.392, 23.678], [3.425, 5.2, 23.625], [6.884, 1.39, 19.895], [5.636, 4.412, 17.719], [3.35, 4.357, 19.867], [8.665, 5.246, 21.671], [10.194, 6.801, 16.583], [8.674, 7.968, 21.864], [8.674, 1.246, 23.25], [5.173, 10.494, 21.666], [10.224, 11.0, 16.264], [8.737, 8.65, 15.368], [5.135, 10.79, 19.543], [-0.064, 10.595, 19.846], [1.675, 6.494, 23.252], [1.774, 6.791, 14.285], [-0.1, 6.402, 19.616], [8.664, 10.495, 21.666], [2.853, 1.274, 15.299], [6.923, 5.202, 23.633], [5.174, 5.246, 21.67], [5.176, 1.244, 23.251], [5.353, 2.728, 15.377], [5.122, 5.185, 19.594], [2.095, 6.738, 18.388], [3.424, 2.39, 23.677], [-0.074, 3.83, 22.152], [8.132, 10.278, 16.376], [1.379, 5.09, 19.381], [1.672, 5.242, 21.669], [1.453, 9.289, 14.91], [3.427, 9.08, 22.149], [1.676, 2.715, 21.86], [5.175, 7.967, 21.866], [1.672, 10.49, 21.664], [3.433, 8.181, 18.221], [6.955, 2.847, 18.444], [-0.078, 10.45, 23.617], [-0.074, 7.642, 23.677], [3.569, 8.534, 13.325], [3.74, 10.166, 17.29], [-0.075, 9.079, 22.148], [6.383, 9.936, 17.688], [6.925, 3.835, 22.154], [8.382, 10.469, 19.548], [6.926, 7.644, 23.68], [3.426, 3.831, 22.151], [8.346, 1.312, 17.847], [1.712, 5.256, 15.538], [-0.074, 2.391, 23.676], [8.673, 6.496, 23.255], [5.177, 2.718, 21.866], [8.775, 6.08, 14.528], [5.556, 6.117, 16.476], [5.176, 6.495, 23.255], [8.675, 2.719, 21.863], [-0.076, 5.2, 23.623], [3.593, 5.247, 16.293], [1.636, 10.552, 16.491], [5.205, 1.884, 18.042], [1.675, 7.964, 21.862], [4.623, 8.004, 16.321], [6.924, 9.084, 22.152], [8.117, 3.507, 13.614], [5.981, 5.49, 14.665], [2.487, 3.691, 14.535], [2.186, 2.082, 13.846], [0.616, 1.414, 13.639], [8.996, 9.104, 18.088], [7.5, 6.346, 12.262], [7.43, 6.798, 16.678], [6.861, 9.322, 20.118], [1.314, 4.362, 17.426], [8.479, 3.836, 17.488], [6.104, 5.603, 12.964], [6.756, 4.071, 20.014], [3.416, 1.284, 19.957], [9.556, 7.992, 12.873], [9.402, 4.603, 13.878], [1.526, 9.099, 17.871], [9.882, 10.102, 13.526], [10.131, 2.791, 17.12], [5.198, 9.696, 16.392], [6.588, 2.0, 13.814], [8.322, 0.868, 14.613], [3.785, 9.096, 19.897], [3.843, 2.962, 16.712]]}, "run_times": ["melt and quench of 2 cells with the learned potential PET-MAD, 64 runs (168 atoms): 2,917 to 5,629 s each on 4 vCPUs (AMD EPYC, Intel Xeon).", "r²SCAN relaxation, 128 runs (168 atoms): 474 to 12,619 s each on 16 vCPUs (AMD EPYC, Intel Xeon).", "HSE06 single point, 4 runs (168 atoms): 518 to 1,249 s each on 16 vCPUs (AMD EPYC, Intel Xeon)."]}